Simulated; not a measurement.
{"formula": "Cs2KCoF6", "space_group": "Immm", "property": "lattice thermal conductivity", "of": {"temperature_K": 600}, "method": {"name": "the phonons' Boltzmann equation with three-phonon, four-phonon and isotope scattering but none by spins, and wave-like tunnelling between branches, on forces from r²SCAN+U", "program": "The DFT code, phono3py 4.13 and FourPhonon 1.3, with our own scripts for the force constants", "known_error": "Our test against measurement left out runs that failed such a check."}, "notes": ["Those differ slightly, which adds to the error of any difference between the runs, and can by itself fail a check.", "The crystal is taken as perfectly ordered, and any mixing of its elements on one kind of site, as in a solid solution, would usually lower the conductivity, and greatly if their masses differ widely.", "An element's sites are numbered in the order in which the structure lists them.", "Wavevectors q are in the reciprocal axes of the conventional cell.", "The remaining notes are on the crystal's structure and ground state.", "In our tests on five chlorides and bromides, the gap in r²SCAN with a U was up to 1.5 eV too narrow. We have tested no fluoride, whose gap may be several eV too narrow.", "r²SCAN+U can choose the wrong magnetic order, or give one to a crystal that really has none.", "With a U, an order of the d orbitals can distort a crystal far more than it really does."], "caution": "Some of these results are doubtful; see the notes after them.", "structure": {"cell": {"a": 6.325, "b": 6.371, "c": 9.047}, "sites": [["Cs", "4i", 0, 0, 0.2508], ["K", "2b", 0, 0.5, 0.5], ["Co", "2d", 0.5, 0, 0.5], ["F", "4j", 0.5, 0, 0.2841], ["F", "8n", 0.211, 0.2843, 0]], "relaxed_in": "r²SCAN+U (U = 2.3 eV on Co)", "starting_structure": "a calculated one from the Materials Project"}, "values": {"conductivity_W_per_m_K": null}, "ground_state": {"method": "r²SCAN+U", "program": "dft", "energy_above_hull_meV_per_atom": 0, "magnetic_order": "antiferromagnetic", "kind_of_order_is_decided_in_this_method": false}, "notes_on_the_results": {"notes": ["The conductivity isn't settled, since the fitted force constants miss the cubic forces by 37.8%, where the limit is 25%. That is a failure of the fit, which in a magnet or a metal can come of the electrons changing their state as the atoms move.", "In displacements as large as thermal motion's at 600 K the cubic forces are 38.5% of the harmonic ones, and we trust force constants of the lattice at rest only up to 30%. Its phonons' widths are on average 29.7% of their frequencies, counting none as over 100%, where we trust this perturbation theory only up to 8%. Without four-phonon scattering, whose calculated rates are unsure once they are so high, the mean width would be 8.6%. The solution itself came to 0.64 W/(m K), as a mean over directions. That and the figures below may be far off, and count as no values. In our tests, crystals that were too anharmonic mostly came out at 0.4 to 0.9 times their measured conductivities, but CuI at 4 times. The force constants were fitted to the forces in 64 randomly displaced supercells, with Born charges found by perturbation theory with PBEsol+U, on the crystal as relaxed in that, with a U of 3.32 eV on Co.", "By direction, the solution came to 0.64 W/(m K) along a, 0.62 along b and 0.68 along c.", "The forces are those of the antiferromagnetic state that was calculated, at 0 K. Its spins or orbitals then have less symmetry than the crystal, so the fit averages the force constants over their domains, and misses the harmonic forces by 10.2%. Heat that the spins carry is left out, and so is their scattering of phonons. That scattering would lower the lattice's part, above all where the spins are disordered. In our test at 300 K, MnF₂, MnO and MnTe, and NiO and Fe₂O₃ with a U, came out at 0.7 to 1.4 times their measured conductivities, but Cr₂O₃ at 3.4 times.", "The heat capacity is 2.21 MJ/(m³ K). In displacements as large as classical thermal motion's, the cubic forces are 38% of the harmonic ones. The strongest bonds set that figure, which says little of a loosely held atom. Over all the modes, most of which carry little heat, the phonons' widths are on average 29.7% of their frequencies, and would be 8.6% without four-phonon scattering. Four-phonon collisions make 29% of the scattering of those that carry the heat.", "Half of the heat is carried by phonons below 39 cm⁻¹, and nine tenths below 155, in a spectrum that reaches 525 and whose widest gap runs from 375 to 432. Half is carried by free paths of over 4.4 nm, in modes that hold 0.76% of the heat capacity. Half is carried by phonons that are faster than 1.9 km/s, and half by those that live longer than 2.3 ps. These medians follow whichever modes still carry the heat, so more scattering can raise them.", "By frequency, in steps of 50 cm⁻¹ from zero, the shares of the heat are 68, 17, 6, 2, 2 and 4%, with 3% above 300. By branch, counted from the lowest at each wavevector, the first 6 carry 18, 24, 36, 1, 0 and 1%, and the other 24 together 20%.", "These are the 8 modes with the largest shares of the heat on this mesh of 810 wavevectors, each with its number of equivalent wavevectors, its frequency, speed and lifetime, and their joint share: branch 3 at q = (0, 0, 1/5), ×2, 29 cm⁻¹, 3.6 km/s, 8.3 ps, 4.1%; branch 3 at q = (1/9, 1/9, 1/5), ×8, 39 cm⁻¹, 3.1 km/s, 3.9 ps, 3.8%; branch 3 at q = (1/9, 0, 0), ×2, 22 cm⁻¹, 3.6 km/s, 10 ps, 3.7%; branch 3 at q = (1/9, 0, 1/5), ×4, 34 cm⁻¹, 3.4 km/s, 5.6 ps, 3.7%; branch 3 at q = (0, 1/9, 1/5), ×4, 35 cm⁻¹, 3.4 km/s, 5.4 ps, 3.5%; branch 3 at q = (0, 1/9, 0), ×2, 21 cm⁻¹, 3.5 km/s, 7.9 ps, 2.7%; branch 3 at q = (1/9, 1/9, 0), ×4, 30 cm⁻¹, 3.3 km/s, 3.5 ps, 1.8%; branch 1 at q = (1/9, 1/9, 1/5), ×8, 21 cm⁻¹, 1.9 km/s, 4.0 ps, 1.5%. The modes nearest Γ also stand for the longer waves that the mesh misses, so their shares, and those of the lowest frequencies, depend on the mesh. The four-phonon rates are sampled at random, so the lifetime and share of a mode that is scattered mostly that way can be far off.", "It would be 35% higher without four-phonon scattering, the same with one isotope of each element, and the same by relaxation times. Tunnelling between modes gives 49% of it, or 0.31 W/(m K), which is left out of the shares of the heat above. Our own correction for the longest sound waves, which phono3py's mesh samples poorly, gives 7% of the conductivity. In grains of 100 nm, whose walls scatter every phonon, it is 0.61 W/(m K), or 95% as much. That includes 0.31 W/(m K) of tunnelling, which was calculated again with the walls' scattering added to the modes' widths. Of the heat in those grains, tunnelling aside, half is carried below 40 cm⁻¹ and nine tenths below 173, and the lowest three branches carry 76%. With tunnelling, the conductivity within such a grain is 0.61 W/(m K) along a, 0.59 along b and 0.64 along c. Tunnelling isn't calculated again for the mean values without four-phonon scattering and with one isotope of each element, but is held at 0.31 W/(m K).", "By the fitted force constants, the lowest optical mode at Γ is 64 cm⁻¹, moving the atoms mostly along c, with 100% of its kinetic energy on Cs; and the lowest mode of the waves that double the cell, at q = (0, 1/2, 1/2), is 51 cm⁻¹, moving the atoms mostly along a, with 80% of its kinetic energy on Cs and 17% on F (14% on F2). A mode can be low because its atoms are heavy, so these shares needn't show which atom is held most loosely.", "At 600 K its phonons are strongly damped. Heat then also shifts their frequencies, which is left out, and can change the value by a third or more.", "A separate calculation of its harmonic spectrum, by frozen waves, found no imaginary mode at its own wavevectors.", "The remaining notes are on the crystal's structure and ground state.", "The crystal's structure is within 0.1 Å of space group Fm-3m.", "The crystal's relaxation began in space group Fm-3m with 10 atoms in the primitive cell, and didn't keep that symmetry.", "The magnetic order is undecided, since the lowest states are too close to rank with confidence."]}, "run_times": {"this_property": ["Drawing of randomly displaced supercells: 1 s on 4 vCPUs (AMD EPYC).", "r²SCAN+U single point, with its SCF unconverged, 6 runs (100 atoms, 4 k-points, spin-polarised): 13 to 18 min each on 16 vCPUs (AMD EPYC), summing to 89 min.", "r²SCAN+U single point, 6 runs (100 atoms, 4 k-points, spin-polarised): 19 to 28 min each on 32 vCPUs (AMD EPYC), summing to 2.3 h.", "r²SCAN+U single point, 11 runs (spin-polarised): from 12 min (80 atoms, 2 k-points) to 41 min (80 atoms, 4 k-points) on 16 vCPUs (AMD EPYC), summing to 4.7 h.", "r²SCAN+U single point, 51 runs (spin-polarised): from 34 s (60 atoms, 4 k-points) to 6.3 min (100 atoms, 4 k-points) on 16 vCPUs, summing to 2.5 h.", "PBEsol+U single point, 4 runs (20 atoms, spin-polarised): from 10 s (15 k-points, light settings) to 21 s (24 k-points) on 4 vCPUs (AMD EPYC), summing to 59 s.", "PBEsol+U search for the lowest filling of the orbitals, 2 runs (20 atoms, 9 k-points, spin-polarised, light settings): 10 to 46 s each on 4 vCPUs (AMD EPYC).", "PBEsol+U relaxation, 2 runs (20 atoms, spin-polarised): 22 s (24 k-points, 7 steps) and 24 s (108 k-points, 2 steps) on 16 vCPUs (AMD EPYC).", "PBEsol+U single point with band energies, 2 runs (20 atoms, 108 k-points, spin-polarised): 16 s (bands at 24 k-points) and 20 s (bands at 64 k-points) on 16 vCPUs (AMD EPYC).", "PBEsol+U DFPT permittivity and Born charges with their ground state (20 atoms, 50 k-points, 72-point k-mesh for the field's response in a reduced basis, spin-polarised): 4.2 min on 16 vCPUs (Intel Xeon).", "phono3py and FourPhonon, phonon Boltzmann transport with three-phonon scattering and randomly sampled four-phonon processes, after a fit of force constants to given forces (10 atoms, 810 three-phonon q-points): 3.2 min on 16 vCPUs (Intel Xeon).", "Together these used 214 vCPU-hours."]}}